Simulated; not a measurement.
{"formula": "BaGe2P2", "space_group": "P4_2mc", "property": "Seebeck coefficient against doping and temperature", "of": {"carriers": "holes"}, "method": {"name": "Boltzmann equation at a constant relaxation time, on HSE06's bands with spin–orbit coupling, as our own script fitted them to its levels and r²SCAN's", "program": "The DFT code and BoltzTraP2 26.3.1", "known_error": "In our tests on 16 doped crystals with gaps under 1 eV in r²SCAN, it missed 66 measured coefficients by 20 μV/K in the median, and nine in ten by under 70. Our checks add no k-points between the lines that a note describes, so a value can occasionally be off by several times what they show, above all where many bands cross near an edge, as in a supercell."}, "notes": ["Each mass is that of one parabolic band with as many holes and the same conductivity or Seebeck coefficient.", "The values without an axis are for grains of all orientations side by side.", "While one sign of carrier conducts, the coefficient depends on how the relaxation time changes with energy, and not on its length. The second set of values has scattering in proportion to the density of states, which in doped crystals missed measurements by more, nearly always falling short, and sometimes had the wrong sign.", "Doping only moves the Fermi level in the static crystal's bands, which is crude at 10²¹ per cm³. Phonon drag and polarons are left out, and whether the crystal can be so doped or so heated isn't calculated."], "caution": "Some of these results are doubtful; see the notes after them.", "values": {"net_doping_per_cm3": [1e+18, 1e+19, 1e+20, 1e+21], "seebeck_coefficient_microvolt_per_K": {"300 K": [351, 168, 52, 43], "600 K": [451, 260, 112, 74], "900 K": [534, 341, 179, 102]}, "seebeck_coefficient_with_scattering_by_density_of_states_microvolt_per_K": {"300 K": [300, 121, 21, -76], "600 K": [388, 197, 44, -81], "900 K": [452, 257, 84, -51]}, "seebeck_coefficient_by_axis_microvolt_per_K": {"a": {"300 K": [351, 168, 53, 49], "600 K": [452, 260, 115, 84], "900 K": [539, 346, 186, 112]}, "c": {"300 K": [352, 168, 52, null], "600 K": [450, 258, 104, null], "900 K": [524, 330, 162, null]}}, "conductivity_over_relaxation_time_1e18_per_ohm_m_s": {"300 K": [0.079, 0.76, 6.2, 27], "600 K": [0.069, 0.68, 5.5, 23], "900 K": [0.053, 0.52, 4.2, 20]}, "conductivity_over_relaxation_time_by_axis_1e18_per_ohm_m_s": {"a": {"300 K": [0.08, 0.77, 6.2, 30], "600 K": [0.07, 0.69, 5.6, 26], "900 K": [0.054, 0.53, 4.4, 22]}, "c": {"300 K": [0.077, 0.74, 6.0, 21], "600 K": [0.068, 0.66, 5.3, 17], "900 K": [0.05, 0.49, 3.9, 15]}}, "undoped_seebeck_coefficient_microvolt_per_K": {"600 K": -55, "900 K": -89}, "undoped_seebeck_coefficient_with_scattering_by_density_of_states_microvolt_per_K": {"600 K": 726, "900 K": 474}, "undoped_seebeck_coefficient_by_axis_microvolt_per_K": {"a": {"600 K": -170, "900 K": -175}, "c": {"600 K": 276, "900 K": 181}}, "undoped_conductivity_over_relaxation_time_1e18_per_ohm_m_s": {"600 K": 2.5e-05, "900 K": 0.0027}, "undoped_conductivity_over_relaxation_time_by_axis_1e18_per_ohm_m_s": {"a": {"600 K": 2.8e-05, "900 K": 0.003}, "c": {"600 K": 2e-05, "900 K": 0.0019}}, "undoped_carriers_of_each_sign_per_cm3": {"600 K": 180000000000000.0, "900 K": 2.4e+16}, "fermi_level_below_the_valence_band_top_eV": {"300 K": [-0.04, 0.04, 0.2, 0.44], "600 K": [-0.14, -0.01, 0.17, 0.41], "900 K": [-0.28, -0.1, 0.11, 0.37]}, "conductivity_mass_in_electron_masses": {"300 K": [0.36, 0.37, 0.46, 1.0], "600 K": [0.41, 0.42, 0.51, 1.2], "900 K": [0.53, 0.55, 0.67, 1.4]}, "seebeck_mass_in_electron_masses": {"300 K": [0.33, 0.34, 0.38, 1.4], "600 K": [0.36, 0.37, 0.44, 1.3], "900 K": [0.46, 0.47, 0.57, 1.2]}, "highest_power_factor_over_relaxation_time_1e10_W_per_m_K2_s": {"300 K": 5.4, "600 K": 13, "900 K": 20}, "doping_at_that_power_factor_per_cm3": {"300 K": 7e+20, "600 K": 9e+20, "900 K": 1e+21}, "seebeck_coefficient_at_that_power_factor_microvolt_per_K": {"300 K": 49, "600 K": 75, "900 K": 102}, "with_a_coefficient_of_at_least_100_microvolt_per_K": {"highest_power_factor_over_relaxation_time_1e10_W_per_m_K2_s": {"300 K": 2.2, "600 K": 7.1}, "doping_at_that_power_factor_per_cm3": {"300 K": 2e+19, "600 K": 1e+20}, "seebeck_coefficient_at_that_power_factor_microvolt_per_K": {"300 K": 130, "600 K": 101}}, "gap_of_these_bands_eV": 1.25}, "structure": {"cell": {"a": 7.66, "c": 8.54}, "sites": [["Ba", "2a", 0, 0, 0], ["Ba", "2c", 0, 0.5, 0.0287], ["Ge", "4e", 0.1666, 0.5, 0.6174], ["Ge", "4e", 0.3321, 0.5, 0.369], ["P", "8f", 0.2349, 0.2503, 0.7588]], "relaxed_in": "r²SCAN", "starting_structure": "a measured one from the Crystallography Open Database"}, "ground_state": {"method": "r²SCAN", "program": "dft", "energy_above_hull_meV_per_atom": 0, "magnetic_order": "none"}, "notes_on_the_results": {"notes": ["The bands are r²SCAN's, corrected by a fit to HSE06's own levels at 46 k-points. Near the edges the fit misses a point that is left out of it by about 4 meV, on average.", "The bands have a gap of 1.25 eV, against a gap of 0.87 eV in r²SCAN with spin–orbit coupling.", "Within 0.3 eV of their top, the valence bands have maxima at Γ (one valley).", "The sums count the calculated bands' states within 1.2 eV of the band edges, with BoltzTraP2's limit on the Fermi function's argument (fd._FD_XMAX) set to 60. For the second set, our script finds the mean squared velocity at each energy in bins of 0.005 meV, on up to eight randomly shifted k-meshes.", "BoltzTraP2 interpolated the bands from 308 k-points that symmetry leaves distinct, and misses further points near the edges by about 2 meV. The crystal's lattice planes lie up to 8.5 Å apart, so each k-point near a band edge was put on a line of 20 across the zone, at right angles to those planes. As a check, the sums were repeated with lines of half as many, and with a Fourier series that is smoother from one line to the next, each time with other random shifts. That changes the given tables of Seebeck coefficients and conductivities by 4% or less, with a coefficient's size taken as at least 86 μV/K and at most 500. Any that it changes by over 5%, or doesn't give, is null, as is an axis's coefficient wherever its conductivity is. So is any mass or power factor that rests on one, or itself changes by over 10%, or whose best doping isn't settled.", "The undoped values hang on the gap, and the coefficient above all on the assumption that electrons and holes have the same relaxation time. At 600 and 900 K the two sets disagree even in its sign, so the bands alone don't settle it. At 600 and 900 K they hold only for a perfect crystal, since a real one's defects can outnumber so few carriers. At 300 K so few carriers cross the gap that they aren't given.", "The highest power factor is sought among the dopings of 10¹⁷ to 10²¹ per cm³ that give the coefficient the carriers' own sign, and leave the Fermi level within 0.5 eV of the gap. At 900 K it is still rising at one of those limits. At 300 and 600 K its coefficient is under 100 μV/K in size, so the carriers' own conduction of heat would leave a poor thermoelectric.", "The remaining notes are on the crystal's structure and ground state.", "At its size, the gap in r²SCAN is typically 20 to 40% too narrow, by our tests, and can be under half the real one."]}, "run_times": {"this_property": ["r²SCAN+SOC single point with band energies, 5 runs (20 atoms, 36 k-points): from 27 s (bands at 4 k-points) to 2.2 min (bands at 76 k-points) on 16 vCPUs (AMD EPYC), summing to 5.7 min.", "Gaussian-process model of a hybrid's correction to the bands, 4 runs: 2 to 3 s each on 4 vCPUs, summing to 9 s.", "HSE06+SOC single point with band energies, 4 runs (20 atoms, 8 k-points, light settings): from 2.7 min (bands at 9 k-points) to 3.6 min (bands at 12 k-points) on 32 vCPUs (AMD EPYC), summing to 12 min.", "r²SCAN+SOC single point with band energies, 3 runs (20 atoms, 36 k-points): from 2.8 min (bands at 55 k-points) to 3.3 min (bands at 56 k-points) on 16 vCPUs (Intel Xeon), summing to 9.2 min.", "BoltzTraP2, band interpolation and Boltzmann transport, 3 runs (20 atoms, 30 bands): from 22 s (308 irreducible k-points) to 26 s (263 irreducible k-points) on 4 vCPUs (Intel Xeon), summing to 73 s.", "BoltzTraP2, band interpolation and search for valleys (20 atoms, 30 bands, 147 irreducible k-points): 3 s on 4 vCPUs (Intel Xeon).", "Together these used 11 vCPU-hours."]}}